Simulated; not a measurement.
{"formula": "BaZn2In2", "space_group": "P4/nmm", "property": "relaxed structure and formation energy", "method": {"name": "r²SCAN", "program": "dft", "known_error": "On alloys and other crystals with few anions or none in our tests, it missed measured formation enthalpies by 0.05 eV per atom and volumes by 1.5% on average. Its competing phases and elements may have used any of our builds. Put on one zero, their energies agreed within 0.13 meV per atom in nine of ten, but about one magnetic run in fifty ended in another state."}, "notes": ["A learned potential took the relaxation's first steps, and DFT finished it. No distortion of lower symmetry was looked for, except any that an order of spins or orbitals brings, so the crystal may be unstable against one.", "The hull is built from a list of measured and predicted phases of these elements, in the same method. Most of those were relaxed by a learned potential and then loosely by DFT, which in a few left the potential's cell as it was.", "The states at the Fermi level are averaged over about 0.1 eV.", "A label such as Zn1 counts that element's sites, in the structure's order.", "The formation energy is relative to bcc Ba, hcp Zn and tetragonal In."], "values": {"formation_energy_eV_per_atom": -0.396, "energy_above_hull_meV_per_atom": 49, "cohesive_energy_eV_per_atom": 2.35, "band_gap_eV": 0.0, "states_at_fermi_level_per_eV_per_atom": 0.41, "unenhanced_sommerfeld_coefficient_mJ_per_K2_per_mol_of_atoms": 0.97, "density_g_per_cm3": 6.48, "volume_Å3_per_atom": 25.5, "magnetic_order": "none", "dimensions_of_bonding": 3, "is_polar": false, "nearest_neighbours_Å": {"Zn–In": 2.74, "Ba–In": 3.6}, "neighbours": {"Ba": "8 In (4 at 3.60 and 4 at 3.77 Å) and 8 Zn (4 at 3.60 and 4 at 3.66 Å)", "Zn1": "4 In at 2.76 Å, 4 Zn at 3.33 Å and 4 Ba at 3.66 Å", "Zn2": "5 In (1 at 2.74 and 4 at 2.83 Å) and 4 Ba at 3.60 Å", "In1": "4 Zn at 2.83 Å, 4 In at 3.33 Å and 4 Ba at 3.77 Å [distorted cuboctahedron]", "In2": "5 Zn (1 at 2.74 and 4 at 2.76 Å) and 4 Ba at 3.60 Å"}, "lowest_mixture_of_other_formulas": [{"formula": "BaZn13", "space_group": "Fm-3c", "share_of_atoms": 0.373, "formation_energy_eV_per_atom": -0.216, "structure_is_from": "the Materials Project"}, {"formula": "BaIn2", "space_group": "Imma", "share_of_atoms": 0.36, "formation_energy_eV_per_atom": -0.655, "structure_is_from": "the Materials Project"}, {"formula": "BaZnIn3", "space_group": "I4mm", "share_of_atoms": 0.267, "formation_energy_eV_per_atom": -0.479, "structure_is_from": "the Materials Project"}], "energy_above_that_mixture_meV_per_atom": 49}, "structure": {"origin_choice": 2, "cell": {"a": 4.711, "c": 11.489}, "sites": [["Ba", "2c", 0.25, 0.25, 0.2439], ["Zn", "2a", 0.75, 0.25, 0], ["Zn", "2c", 0.25, 0.25, 0.6363], ["In", "2b", 0.75, 0.25, 0.5], ["In", "2c", 0.25, 0.25, 0.8752]], "relaxed_in": "r²SCAN", "before_relaxation": {"source": "a calculated one from the Open Quantum Materials Database", "space_group": "P4/nmm", "origin_choice": 2, "cell": {"a": 4.768, "c": 11.54}, "sites": [["Ba", "2c", 0.25, 0.25, 0.2449], ["Zn", "2a", 0.75, 0.25, 0], ["Zn", "2c", 0.25, 0.25, 0.6366], ["In", "2b", 0.75, 0.25, 0.5], ["In", "2c", 0.25, 0.25, 0.8751]]}}, "notes_on_the_results": {"notes": ["Another structure of this formula, one from OQMD in space group I4/mmm, lies 13 meV per atom below the crystal. That structure has a formation energy of −0.409 eV per atom and 25.1 Å³ per atom, and is listed with 5 atoms in its primitive cell. On its own mesh of k-points, that structure's gap is zero in r²SCAN.", "No lower state came from starting with parallel spins."]}, "run_times": {"relaxation_and_ground_state": ["The learned potential PET-MAD, first guess at the structure, which DFT may not use (10 atoms): 11 s on 4 vCPUs (Intel Xeon).", "r²SCAN single point, 5 runs (10 atoms): from 11 s (32 k-points, spin-polarised) to 15 s (128 k-points, spin-polarised, light settings) on 4 vCPUs, summing to 64 s.", "r²SCAN relaxation (10 atoms, 144 k-points, 4 steps): 24 s on 4 vCPUs (Intel Xeon).", "r²SCAN relaxation (10 atoms, 384 k-points, 4 steps): 8 s on 16 vCPUs (AMD EPYC).", "r²SCAN single point with band energies (10 atoms, 196 k-points, bands at 101 k-points): 8 s on 16 vCPUs (AMD EPYC).", "Together these used 11 vCPU-minutes."]}}